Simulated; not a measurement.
{"formula": "BaSrAuAs", "space_group": "F-43m", "property": "infrared spectrum", "method": {"name": "r²SCAN+rVV10, from the harmonic vibrations at Γ and the Born charges, with the response to a field in r²SCAN", "program": "dft", "known_error": "In our tests of r²SCAN on 200 measured infrared and Raman lines of 41 crystals, half of the frequencies were within 1.6% and nine in ten within 7%, soft ones worst, but no intensity was compared with a measurement."}, "notes": ["By symmetry, the optical modes are 3T2, seen in both Raman and infrared spectra.", "Only a few kinds of bond are examined in naming a mode's motion, so it may also stretch others.", "The lines are at their harmonic, transverse frequencies. Stability away from Γ wasn't calculated. Intensities are areas, averaged over directions and for a mole of the formula as it's written. A relative one has the largest as 100. Only the main shares of the kinetic energy are given.", "The values leave out spin–orbit coupling."], "caution": "The crystal's structure or ground state is in some doubt; see the notes after the results.", "values": {"infrared_active_lines": 3, "strongest_line_cm-1": 115, "its_intensity_km_per_mol": 1167, "total_intensity_km_per_mol": 1288, "highest_polar_longitudinal_frequency_cm-1": 156, "lines": [{"frequency_cm-1": 63, "symmetry": "T2", "relative_intensity": 0, "raman_active": true, "kinetic_energy": "Au 60%, Ba 15%"}, {"frequency_cm-1": 109, "symmetry": "T2", "relative_intensity": 10, "raman_active": true, "kinetic_energy": "Sr 69%, Ba 29%", "motion": "stretches Sr–As"}, {"frequency_cm-1": 115, "symmetry": "T2", "relative_intensity": 100, "raman_active": true, "kinetic_energy": "As 68%, Ba 28%", "motion": "stretches Ba–As"}]}, "structure": {"cell": {"a": 7.752}, "sites": [["Ba", "4a", 0, 0, 0], ["Sr", "4b", 0.5, 0.5, 0.5], ["Au", "4c", 0.25, 0.25, 0.25], ["As", "4d", 0.75, 0.75, 0.75]], "relaxed_in": "r²SCAN+rVV10", "starting_structure": "a calculated one from the Alexandria database"}, "ground_state": {"method": "r²SCAN+rVV10", "program": "dft", "energy_above_hull_meV_per_atom": 44, "magnetic_order": "none"}, "notes_on_the_results": {"notes": ["The Born charges, as means over directions and each element's atoms, are 2.73 for Ba, 2.72 for Sr, −0.72 for Au and −4.73 for As. A flat surface's strongest phonon polariton, at which the permittivity is −1, lies at 154 cm⁻¹.", "The remaining notes are on the crystal's structure and ground state.", "At its size, the gap in r²SCAN+rVV10 is typically 20 to 40% too narrow, by our tests, and can be under half the real one."]}, "run_times": {"this_property": ["r²SCAN+rVV10 finite-difference Γ-point phonons with their ground state (4 atoms, 6×6×6 k-mesh): 29 s on 4 vCPUs (Intel Xeon).", "r²SCAN DFPT permittivity and Born charges with their ground state (4 atoms, 6×6×6 k-mesh, 10×10×10 k-mesh for the density and further k-points of its own for the field's response): 84 s on 4 vCPUs (AMD EPYC).", "Together these used 7.5 vCPU-minutes."]}}